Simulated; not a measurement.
{"property": "capture of carriers at a defect's level", "host": "monoclinic ZrO₂", "formula": "ZrO2", "space_group": "P2_1/c", "defect": "Se on a site of O", "symbol": "Se_O", "level": "(+4/+3)", "lies_on": "site 2 of O's 2 kinds (3 Zr at a mean 2.09 Å in the crystal)", "method": "Every value is calculated by DFT, and not measured, in our plane-wave PAW DFT code. Each is under its method's name: the screened hybrid HSE06; DD-r²SCAN, which is r²SCAN with a share of 1/ε∞ = 0.206 of unscreened exact exchange; the middle-range hybrid HISS; or plain r²SCAN, whose gap is too narrow. The cell has 144 sites, on r²SCAN's lattice, with one mean-value k-point and smooth cutoffs centred on 510 eV (HSE06 and HISS) and 540 eV (DD-r²SCAN and r²SCAN). Each charge's start came from a search of many sites, shapes and spins in r²SCAN and HSE06. HSE06 relaxed those starts. To find two states that a downhill path joins, one charge's structure is then given the other charge and relaxed. Each method relaxed both states at those spins, and followed each along the line through the minima, with closed shells kept unpolarised. Lower electronic states were searched for at both minima's structures, and not at the other points. The points take a looser SCF tolerance than the default, which moved a test's energy by under 0.2 meV. Where the carrier leaves its orbital on the defect, the difference of the two curves is extended as a straight line. Levels have Kumagai and Oba's correction (Phys. Rev. B 89, 195205), and count from that method's own band edges. The ions beyond the cell are added, as a second vibration that a point charge displaces, to the relaxation energies, Huang–Rhys factors, light, barriers and cross-sections. Cross-sections follow Alkauskas, Yan and Van de Walle (Phys. Rev. B 90, 075202), on each method's anharmonic curves. All take HSE06's electron–phonon coupling with the bands within 26 meV of the edge, uncorrected for the cell's charge, and a point charge's Sommerfeld factor at HSE06's harmonic mean mass. That analysis is by our own code. There is no spin–orbit coupling, dispersion term, vibrational entropy or narrowing of the gap by vibrations.", "lab_check": {"result": "This kind missed most of the marks that were set before it was compared with measurements. Only its levels passed. The figures are HSE06's, mostly for Si, Ge and GaN, and no gate oxide or silicon nitride was checked.", "levels": "Passed in HSE06 and DD-r²SCAN, and missed in the other two. 55 of 57 were found, and missed by 0.13 eV on average (10% of the gap), and by up to 0.67. DD-r²SCAN's missed by 0.13, HISS's by 0.18 and r²SCAN's by 0.28. Differences within a host missed by 0.14 eV, which is 90% of their mean size, though those over 0.2 eV had the right sign in 93% of pairs. The only three in oxides (Ga₂O₃ and ZnO) were all about 0.4 eV too shallow (34 to 71% of their depth). HSE06's gaps of GaN and AlN are 8% too narrow, and the other hybrids' 5 to 16% too wide. Oxides' gaps may be further off.", "relaxation_energies": "Missed. 20 were too large by 0.17 eV on average (53% of the measured mean), as an offset and not a factor, and the other hybrids' were larger still. In GaN about 0.07 eV of that comes from how the measured ones are defined. Changes within a host were good to 28%, and those over 0.1 eV had the right sign in 96% of pairs. Ten phonon energies were 37% too low, largely as they leave out the ions beyond the cell.", "light": "Missed. All 16 energies were too low, by 0.45 eV on average (17%; DD-r²SCAN's missed by 12% and HISS's by 11%) and by up to 1.3 in ZnO, though changes over 0.2 eV within a host all had the right sign. Ten widths in GaN were within 11% on average, but their order was unreliable.", "cross_sections": "Missed badly. 30 of 44 got a value. The 16 that release under three times their relaxation energy were off by a median factor of 10, and by up to 10⁵. The other 14 were off by a median factor of about 6,000, and by up to 10¹⁰ or more, nearly all too low, as were all 7 at attractive centres.", "barriers": "Missed. The cross-sections' own had a value for only 11, which missed by 0.02 eV on average, or as much as their size. Of the 16 classical barriers on the curves, 8 were under 0.1 eV, and the rest were 0.12 to 2.3 eV. So a high barrier or a small cross-section here doesn't show that the real capture is slow."}, "known_error": "A random sample, of 69 levels of 25 defects, was repeated in HSE06 in a cell about twice as large, at one k-point. In gaps over 2 eV the levels moved by 0.3% of the gap on average, the relaxation energies by 1.5% of their mean and the barriers by 5% of theirs. In narrower gaps those were 1.3%, 7% and 27%, the last mostly in a few cases. Cross-sections typically moved under twofold, but at worst by over 10⁵ (in Ge). By the later, fuller set of those repeats, about one in nine distances between the minima, and one in seven Huang–Rhys factors, moved by 10% or more. Searching 26 crossings in all coordinates changed their barriers by about 20% of their mean, and lowered 5 by over 0.1 eV. In a small cell, VASP's HSE06 repeated 172 sums of the two relaxation energies to 0.3% of their mean in the wider gaps, and to 0.5% in the narrower. In one more it ended in another electronic state, and was 55% higher. A barrier that rests on an extended curve is rough. Searching 47 defects again, with three times the random moves, found a state that was over 0.1 eV lower at 5 of their 154 stable charges (3%), all in oxides.", "definitions": "Q is the mass-weighted distance along the straight line from the higher charge's minimum (x = 0) to the lower's (x = 1). A charge's relaxation energy is its energy at the other's structure above its own minimum. Its phonon energy is from the cell's curvature along Q about that minimum, and its Huang–Rhys factor counts the phonons in its relaxation. A barrier on the curves is the least classical energy at which the two states meet, with the carrier at its band's edge. Tunnelling or a crossing off the line can make a real activation energy far lower, and a repulsive centre's field adds to it. Marcus's is (released − λ)²/4λ, for the mean relaxation energy λ, where the two are within twofold. A capture is inverted if it releases more than the final charge's relaxation energy. Light's energies are vertical ones, between the level and that band's edge. They're given where they lie in the gap and both charges keep the carrier on the defect, and don't show that it glows. A width is at half height, for a Gaussian. It takes one vibration along the line for all those in the cell, and so is narrower than they would give wherever soft and stiff ones both take part. A cross-section is for direct capture by many phonons alone, into one final structure, and is the coefficient over √(3kT/m), with the density-of-states mass. It leaves out capture through excited or hydrogen-like states, other vibrations, Auger capture and light, so a real one can be far larger. The carrier is taken to be in its band, though many oxides trap holes by themselves. A host's atom between the sites, with an empty site beside it, has sometimes just swung aside by about 1 Å, with its bonds whole. A small v is a vacancy.", "notes_with_values_in_HSE06_unless_they_name_another_method": ["In this host HSE06 traps a hole with no defect, about 0.18 eV from its band's edge. So a defect binds one only by as much as its level is deeper than that.", "Some of these results are doubtful; see the notes after them."], "band_gap_eV": {"HSE06": 5.29, "DD-r²SCAN": 6.01, "HISS": 6.14, "r²SCAN": 4.15}, "level_above_valence_band_eV": {"HSE06": 2.14, "DD-r²SCAN": 2.41, "HISS": 2.73, "r²SCAN": 1.19}, "distance_between_the_minima_u½Å": {"HSE06": 4.51, "DD-r²SCAN": 4.74, "HISS": 4.65, "r²SCAN": 4.64}, "longest_move_of_an_atom_Å": {"HSE06": 0.45, "DD-r²SCAN": 0.48, "HISS": 0.47, "r²SCAN": 0.49}, "part_of_each_relaxation_energy_from_ions_beyond_the_cell_eV": 0.27, "states": [{"charge": 4, "net_spin_μB": 0, "structure_in_HSE06": "One Se lies between the sites, with 3 O at 1.77 to 1.99 Å and 4 Zr at 2.59 to 3.17 Å. A 3-fold site of O is empty, 1.86 Å from the Se.", "relaxation_energy_eV": {"HSE06": 2.06, "DD-r²SCAN": 2.14, "HISS": 2.4, "r²SCAN": 1.68}, "phonon_energy_meV": {"HSE06": 50, "DD-r²SCAN": 51, "HISS": 54, "r²SCAN": 48}, "Huang_Rhys_factor": {"HSE06": 39.0, "DD-r²SCAN": 40.0, "HISS": 43.0, "r²SCAN": 33.0}}, {"charge": 3, "net_spin_μB": 1, "structure_in_HSE06": "One Se lies between the sites, with 2 O at 1.89 to 2.05 Å and 4 Zr at 2.58 to 3.03 Å. A 3-fold site of O is empty, 1.57 Å from the Se.", "relaxation_energy_eV": {"HSE06": 1.55, "DD-r²SCAN": 1.64, "HISS": 1.67, "r²SCAN": 1.56}, "phonon_energy_meV": {"HSE06": 20, "DD-r²SCAN": 21, "HISS": 21, "r²SCAN": 21}, "Huang_Rhys_factor": {"HSE06": 67.0, "DD-r²SCAN": 70.0, "HISS": 71.0, "r²SCAN": 65.0}}], "electron_capture": {"reaction": "Se_O(+4) + e⁻ → Se_O(+3)", "centre": "attractive", "energy_released_eV": {"HSE06": 3.15, "DD-r²SCAN": 3.6, "HISS": 3.41, "r²SCAN": 2.96}, "Marcus's_barrier_eV": {"HSE06": 0.25, "DD-r²SCAN": 0.38, "HISS": 0.23, "r²SCAN": 0.28}, "emitted_light_eV": {"HSE06": 1.6, "DD-r²SCAN": 1.95, "HISS": 1.74, "r²SCAN": 1.4}, "its_width_at_0_K_eV": {"HSE06": 0.5, "DD-r²SCAN": 0.5, "HISS": 0.5, "r²SCAN": 0.5}, "absorbed_light_that_frees_the_carrier_eV": {"HSE06": 5.21, "DD-r²SCAN": 5.74, "HISS": 5.81}, "doubts_on_the_cross_section": "With the coupling at Se_O(+4) instead, HSE06 gives 1.7e-21 cm². An attractive centre often captures much faster through its hydrogen-like states.", "direct_multiphonon_cross_section_at_300_K_cm²": {"HSE06": 1.2e-19, "DD-r²SCAN": 1.7e-22, "HISS": 1.2e-20, "r²SCAN": 4.5e-18}, "its_range_among_the_hybrids_in_decades": 2.8, "in_HSE06": {"coupling_eV_per_u½Å": 0.036, "coupling_taken_at": "Se_O(+3)", "Sommerfeld_factor_at_300_K": 39.0, "coefficient_at_300_K_cm³_per_s": 7.8e-13, "cross_section_cm²": {"150 K": 9.2e-20, "450 K": 3.1e-19}, "its_activation_energy_near_300_K_eV": 0.04}}, "hole_capture": {"reaction": "Se_O(+3) + h⁺ → Se_O(+4)", "centre": "repulsive", "energy_released_eV": {"HSE06": 2.14, "DD-r²SCAN": 2.41, "HISS": 2.73, "r²SCAN": 1.19}, "barrier_on_the_curves_eV": {"HSE06": 0.0, "DD-r²SCAN": 0.02, "HISS": 0.03, "r²SCAN": 0.07}, "Marcus's_barrier_eV": {"HSE06": 0.02, "DD-r²SCAN": 0.04, "HISS": 0.06, "r²SCAN": 0.03}, "emitted_light_eV": {"HSE06": 0.08, "DD-r²SCAN": 0.27, "HISS": 0.32}, "absorbed_light_that_frees_the_carrier_eV": {"HSE06": 3.69, "DD-r²SCAN": 4.06, "HISS": 4.4, "r²SCAN": 2.75}, "doubts_on_the_cross_section": "A point charge overstates the repulsion of so heavy or weakly screened a carrier.", "direct_multiphonon_cross_section_at_300_K_cm²": {"HSE06": 1.3e-21, "DD-r²SCAN": 8.3e-22, "HISS": 6.9e-22, "r²SCAN": 1.2e-22}, "its_range_among_the_hybrids_in_decades": 0.3, "in_HSE06": {"coupling_eV_per_u½Å": 0.0062, "coupling_taken_at": "Se_O(+4)", "Sommerfeld_factor_at_300_K": 4.4e-07, "coefficient_at_300_K_cm³_per_s": 8.6e-15, "cross_section_cm²": {"150 K": 1.8e-23, "450 K": 9.6e-21}, "its_activation_energy_near_300_K_eV": 0.14}}, "agreement_between_methods": {"the_level_lies": {"in the gap's lower half": "HSE06, DD-r²SCAN, HISS and r²SCAN"}, "the_lower_barrier_on_the_curves_is": {"the hole's": "HSE06, DD-r²SCAN, HISS and r²SCAN"}, "the_electron's_capture_is": {"inverted": "HSE06, DD-r²SCAN, HISS and r²SCAN"}, "the_hole's_capture_is": {"inverted": "HSE06, DD-r²SCAN and HISS", "not inverted": "r²SCAN"}, "range_of_λ_among_the_hybrids_as_percent_of_its_mean": 12}, "atoms_in_HSE06": {"orbital_that_takes_the_carrier": "By Löwdin's projections at x = 0.5 and one k-point, which can make like atoms differ, it has 40% on Se1 (mostly p), 20% on O1 (mostly p), 7% on Zr1 (mostly d) and 5% on O3 (mostly p), and 1% on the half of the atoms that is furthest from the defect.", "bonds_and_near_distances_that_change_most_Å_from_+4_to_+3": ["O1–Se1 1.774 → 2.497", "Zr1–Se1 3.331 → 2.983", "Zr6–Se1 3.540 → 3.790", "Zr5–O1 2.352 → 2.171", "Zr4–O1 2.345 → 2.176", "Zr6–O1 2.216 → 2.072"], "columns": "atom | place at x = 0, in Å from the defect's middle | move to x = 1, in Å | moments at x = 0 and 1, in μB | Bader charges likewise", "nearest_atoms": ["Se1 | 0.28 -0.83 -0.31 | 0.07 0.31 0.13 | 0.00 0.43 | 0.97 0.40", "O1 | 0.48 -2.37 -1.18 | 0.25 -0.33 -0.18 | 0.00 0.13 | -1.20 -1.29", "O2 | 0.16 -1.87 1.28 | 0.01 0.12 -0.04 | 0.00 0.08 | -1.26 -1.23", "O3 | 0.17 -0.05 -2.15 | 0.01 0.06 -0.01 | 0.00 0.11 | -1.28 -1.25", "Zr1 | 1.68 2.04 0.62 | -0.04 -0.01 0.00 | 0.00 0.06 | 2.68 2.66", "Zr2 | -1.15 1.64 -1.70 | -0.01 0.00 0.01 | 0.00 0.02 | 2.71 2.70", "O4 | 0.64 2.46 -1.16 | 0.00 0.06 -0.02 | 0.00 0.01 | -1.35 -1.35", "O5 | -2.47 0.42 -0.52 | -0.04 0.00 -0.01 | 0.00 0.00 | -1.41 -1.40", "Zr3 | -1.84 -0.80 1.19 | 0.00 0.02 -0.02 | 0.00 0.02 | 2.62 2.62", "O6 | -0.66 0.14 2.62 | -0.03 -0.03 0.09 | 0.00 0.01 | -1.35 -1.35", "Zr4 | 2.15 -1.04 -2.15 | -0.10 -0.10 0.06 | 0.00 0.01 | 2.68 2.69", "O7 | 0.24 3.29 1.35 | 0.00 0.01 0.00 | 0.00 0.00 | -1.34 -1.34", "Zr5 | 1.53 -3.45 0.63 | -0.02 0.05 -0.08 | 0.00 0.01 | 2.74 2.74", "Zr6 | -1.16 -3.80 -1.60 | 0.12 0.04 0.00 | 0.00 0.01 | 2.73 2.74"]}, "curves_in_HSE06": {"columns": "x | Q in u½Å | the cell's energy in eV above its own minimum, of Se_O(+4) | of Se_O(+3). Brackets mark a point that the curve leaves out, as one charge's electrons are changing their state there or before it, and a dash one that wasn't obtained.", "points": ["-0.48 | -2.17 | 2.670 | 4.960", "-0.38 | -1.73 | 1.453 | 3.611", "-0.27 | -1.23 | 0.626 | 2.599", "-0.20 | -0.90 | 0.297 | 2.116", "0.00 | 0.00 | 0.000 | 1.278", "0.25 | 1.13 | 0.262 | 0.645", "0.50 | 2.26 | 0.775 | 0.255", "0.75 | 3.38 | 1.310 | 0.058", "1.00 | 4.51 | 1.788 | 0.000", "1.38 | 6.24 | 2.463 | 0.161", "1.72 | 7.74 | 3.173 | 0.644", "2.02 | 9.10 | (4.061) | 1.418", "2.34 | 10.54 | (5.345) | 2.618"]}, "host_crystal": {"primitive_cell_Å": ["5.1534 0.0000 -0.0098", "0.0000 5.2249 0.0000", "-0.8617 0.0000 5.2606"], "supercell_matrix": [[-1, -2, -1], [1, -2, 1], [-2, 1, 1]], "nearest_image_Å": 12.5, "means_over_directions_in_r²SCAN": {"optical_permittivity": 4.86, "static_permittivity": 20.1, "mean_longitudinal_optical_phonon_meV": 87}, "masses_of_one_band_and_valley_in_HSE06": {"electron": {"density_of_states": 3.1, "harmonic_mean": 1.4}, "hole": {"density_of_states": 3.3, "harmonic_mean": 2.6}}}, "notes_on_the_results": {"notes_with_values_in_HSE06_unless_they_name_another_method": ["This Se_O(+4) lies 0.38 eV above the lowest that was found at that charge, which lies on site 1 of O's 2 kinds (4 Zr at a mean 2.21 Å in the crystal). The level between the two charges' lowest states, which needs a change of site, is at 2.52 eV from the valence band's edge.", "In Se_O(+4), Se has left its site.", "In Se_O(+3), Se has left its site.", "Se_O(+3) is never the lowest charge (a negative U), by at least 0.57 eV: +4 and +2 are equal at 1.95 eV from the valence band's edge, though their lowest states and its own aren't all on one kind of site.", "In HISS the carrier moves to other atoms on the way to the conduction band, and the curves follow it. Its first orbital might give a lower barrier."]}, "run_times": ["HSE06 relaxation and search for lower electronic states in our DFT code, 4 runs (144 atoms): 25 to 35 s each on one H100.", "HSE06 in our DFT code: both charges' relaxations, the points of both curves, and the searches for lower electronic states (144 atoms): 206 s on one H100.", "HSE06 relaxation of the perfect supercell, and band edges in the primitive cell, in our DFT code (144 atoms): 16 s on one H200.", "HSE06 electron–phonon couplings with the band edges in our DFT code (144 atoms): 132 s on one H100.", "DD-r²SCAN in our DFT code: both charges' relaxations, the points of both curves, and the searches for lower electronic states (144 atoms): 255 s on one H100.", "DD-r²SCAN relaxation of the perfect supercell, and band edges in the primitive cell, in our DFT code (144 atoms): 24 s on one H200.", "HISS in our DFT code: both charges' relaxations, the points of both curves, and the searches for lower electronic states (144 atoms): 251 s on one H100.", "HISS relaxation of the perfect supercell, and band edges in the primitive cell, in our DFT code (144 atoms): 33 s on one H200.", "r²SCAN in our DFT code: both charges' relaxations, the points of both curves, and the searches for lower electronic states (144 atoms): 1,078 s on 32 vCPUs (AMD EPYC 9755).", "r²SCAN relaxation of the perfect supercell, and band edges in the primitive cell, in our DFT code (144 atoms): 12 s on 32 vCPUs (AMD EPYC)."]}